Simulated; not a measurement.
{"formula": "Au2CuGe", "space_group": "P4/mmm", "property": "Mössbauer parameters", "of": {"nucleus": "197Au"}, "method": {"name": "r²SCAN", "program": "dft", "known_error": "Those of linear gold(I) were 11 to 38% too small, and those of square-planar gold(III) up to 1.9 mm/s off, most of all where the measured one is near zero."}, "notes": ["Spin–orbit coupling is left out, which can move the gradients at and beside Au. In our tests it moved some heavy elements' by next to nothing, and Bi's in Bi₂Se₃ by over half."], "values": {"sites": {"Au": {"isomer_shift_mm_per_s": null, "quadrupole_splitting_mm_per_s": -1.71, "Vzz_1e21_V_per_m2": -16.1, "asymmetry": 0, "Vzz_axis": "along c (towards a neighbouring Au)"}}}, "structure": {"cell": {"a": 3.391, "c": 5.649}, "sites": [["Au", "2g", 0, 0, 0.2406], ["Cu", "1c", 0.5, 0.5, 0], ["Ge", "1d", 0.5, 0.5, 0.5]], "relaxed_in": "r²SCAN", "starting_structure": "a calculated one from the Alexandria database"}, "ground_state": {"method": "r²SCAN", "program": "dft", "energy_above_hull_meV_per_atom": 137, "magnetic_order": "none"}, "notes_on_the_results": {"notes": ["The parameters are for atoms at rest. Velocities are for the γ ray of 77.3 keV. The splitting has the sign of eQVzz, for the ground level's tabulated quadrupole moment Q of +547 mb (Stone, IAEA, INDC(NDS)-0833, 2021).", "At Au the isomer shift comes out as +1.94 mm/s.", "By Löwdin's projections in the DFT code, Au's d orbitals hold 9.67 electrons, and dxy + dx²−y² − (dxz + dyz)/2 − dz² is +0.01, with z along the axis of Vzz. These counts move charge from anions to cations, so they compare only between sites with like neighbours, and to about 0.03 electron. A positive imbalance makes Vzz more positive, but uneven p orbitals, which aren't counted, often outweigh it.", "The isomer shift is against a source in Pt, from the density at the nucleus by a straight line that is fitted to the measured shifts of 12 sites. It misses those by nearly a fifth of their range, so the shift isn't given as a value."]}, "run_times": {"this_property": ["r²SCAN single point with electric field gradients (4 atoms, 14,812 k-points): 85 s on 4 vCPUs (Intel Xeon).", "r²SCAN single point with electric field gradients on a coarser k-mesh as a check (4 atoms, 5,780 k-points): 63 s on 4 vCPUs (Intel Xeon).", "r²SCAN single point (4 atoms, 3,136 k-points): 22 s on 4 vCPUs (AMD EPYC).", "Together these used 11 vCPU-minutes."]}}